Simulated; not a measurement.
{"fragment": "CH3N(CH2)NH2", "formula": "C2H7N2", "face": "Ir(111)", "about": "Part of a network of reactions for the thermal atomic layer deposition of Ir on itself. The slab was cut from the crystal at rev-vdW-DF2's lattice (a = 3.859 Å), and is 11.1 Å thick, with its lowest 67% of atoms held. In rev-vdW-DF2's tests of this slab with Cl, CO and an adatom, a finer k-mesh than the energies' moved an energy of adsorption by up to 0.02 eV (1.0%), a wider cell (where the site was the same) by 0.05 eV (2.3%), and more held layers by 0.06 eV (2.9%), where the percentages are of those energies' mean size.", "method": "Plane-wave PAW DFT. rev-vdW-DF2 made the structures and vibrations, from starts that learned potentials proposed, and r²SCAN+rVV10, optB88-vdW and RPBE are single points on those structures. optB88-vdW is close kin to rev-vdW-DF2, so their agreement shows little, and RPBE has no dispersion, so it binds large fragments too weakly. A star marks what is adsorbed. Each fragment is alone in its cell on a clean face, where a film that grows is crowded and rough. Energies are electronic, with no zero-point energy unless they say so. The slab is Ir96, with its lowest 64 atoms held, in a cell of 1.03 nm² by 27.5 Å, with a dipole correction. Its k-mesh is 2×2 shifted for structures and 3×3 shifted for energies, which are extrapolated from a Gaussian smearing of 0.2 eV. Each energy had a search for lower electronic states. rev-vdW-DF2's also tested for a magnet, and the other methods have spin only where it found one. Free molecules and solids were relaxed in rev-vdW-DF2 too, in cells and meshes of their own, and each method has one cutoff for them and the slab. Atoms count as bonded within 1.22 times the sum of their covalent radii plus 0.1 Å, and hollows of different stacking aren't told apart. Wavenumbers are with the slab held still, so by the reduced mass the stretch of a bond to one of its atoms is too low, by up to about half where that atom is much the lighter.", "search": "The learned potential PET-MAD relaxed 112 starts, which were made by docking it at random sites. It then tried 64 changes to the lowest. Another learned potential relaxed 144 more starts. DFT relaxed 2 of the proposed structures.", "known_errors": ["Against 9 binding energies of H, O and small molecules on Ru, Rh and Ir, derived from measurements, the mean absolute error was 0.33 eV (29% of the mean size) in rev-vdW-DF2, 0.49 (43%) in r²SCAN+rVV10, 0.33 (29%) in optB88-vdW and 0.29 (25%) in RPBE. In rev-vdW-DF2, all of them were too strong. RPBE's error is mostly that of NH₃ and two alkanes, which it binds too weakly or not at all. In rev-vdW-DF2, 7 differences between them of over 0.2 eV (0.61 on average) were 25% off, and 100% had the right sign. So rev-vdW-DF2 missed our pass mark (0.2 eV and 25%, with differences under 50% off and 85% right in sign). Trends between faces are barely tested. No measured case had a halogen, a precursor or a large ligand, or was on Mo or a compound.", "A random 75 early fragments were searched again, about three times as hard and from another seed. In rev-vdW-DF2 that found a state over 0.1 eV lower (3% of a mean formation energy) in 6 of them, by at most 0.8 eV. The larger ones among them had had about 50 to 65 starts on PET-MAD, where later ones have 112."], "formation_energy_eV": {"reaction": "2 CH4(g) + 2 NH3(g) → CH3N(CH2)NH2* + 3.5 H2(g)", "rev-vdW-DF2": 1.62, "r²SCAN+rVV10": 1.66, "optB88-vdW": 1.67, "RPBE": 3.53, "range": "1.91 eV, 90% of their mean size (0.05 eV without RPBE)", "signs": "agree"}, "in_rev-vdW-DF2": {"bonded": "C to 1 Ir; N to 1 Ir (×2)", "bonds_to_the_slab_Å": {"C1–Ir(s)": [2.09], "N4–Ir(s)": [2.22], "N9–Ir(s)": [2.13]}, "own_bonds_Å": {"C1–N4": 1.5, "N4–C5": 1.48, "N4–N9": 1.47}, "bader_charge_e": 0.09, "bader_charges_e": {"C1": 0.14, "N4": -0.62, "C5": 0.29, "N9": -0.66}, "work_function_eV": {"clean": 5.75, "with_it": 4.07}, "d_band_centre_of_the_bonded_atoms_when_clean_eV": -2.13, "largest_move_of_a_slab_atom_Å": 0.1, "wavenumbers_cm-1": "129 146 161 242 275 340 365 479 524 608 671 732 762 877 1015 1062 1092 1118 1158 1206 1265 1384 1408 1424 1435 1527 2883 2920 2998 3014 3047 3219 3310", "poses_and_their_eV_above_it_on_the_structures_mesh": [["C to 1 Ir; N to 1 Ir (×2)", 0.0], ["C to 1 Ir; N to 1 Ir", 0.3]], "structure_Å": "C1 0.00 0.00 2.08; H2 -0.85 -0.59 2.44; H3 0.17 0.85 2.77; N4 1.19 -0.91 2.11; C5 1.25 -1.82 3.27; H6 1.24 -1.24 4.21; H7 0.37 -2.47 3.21; H8 2.16 -2.43 3.19; N9 2.36 -0.01 2.08; H10 3.20 -0.57 2.30; H11 2.23 0.75 2.76; Ir(s) -0.23 0.58 0.09; Ir(s) 1.18 -1.80 0.08; Ir(s) 2.57 0.58 0.04"}, "run_times": ["a search for a fragment's poses with the learned potential PET-MAD (107 atoms): 612 s on 16 vCPUs (AMD EPYC).", "relaxations with a learned potential, and not DFT (107 atoms): 21 s on one shared H100.", "rev-vdW-DF2 relaxation of a slab, 3 runs (96 to 107 atoms): 58 to 169 s each on 16 vCPUs (AMD EPYC).", "rev-vdW-DF2 single point on a slab, with a search for lower electronic states, 3 runs (96 to 107 atoms): 30 to 706 s each on 16 vCPUs (AMD EPYC).", "r²SCAN+rVV10 single point on a slab, with a search for lower electronic states, 2 runs (96 to 107 atoms): 206 to 373 s each on 16 vCPUs (AMD EPYC).", "optB88-vdW single point on a slab, with a search for lower electronic states, 2 runs (96 to 107 atoms): 52 to 112 s each on 16 vCPUs (AMD EPYC).", "RPBE single point on a slab, with a search for lower electronic states, 2 runs (96 to 107 atoms): 39 to 75 s each on 16 vCPUs (AMD EPYC).", "rev-vdW-DF2 force constants of an adsorbate by finite differences in the DFT code, 2 runs (107 atoms): 1,044 to 1,244 s each on 16 vCPUs (AMD EPYC)."]}